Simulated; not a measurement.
{"material": "amorphous SiO₂/largely crystalline HfO₂ with an oxide layer of 50% Eu and 50% Rb", "family": "dipole layers between amorphous silica and largely crystalline hafnia", "design": {"dopant": "Eu", "codopant": "Rb", "share": 50}, "added_cations_1e14_per_cm2": {"Eu": 3.63, "Rb": 3.63}, "method": "Learned potentials made this structure. NEP89 quenched the two films, and PET-MAD relaxed them, and then, with every mass set to 25 u, melted the middle of the stack at 5000 K, held it at 3200 K for 4.5 ps, cooled it to 1400 K in 9 ps and then to 100 K, and relaxed it. r²SCAN in VASP at 420 eV (PAW, Γ point, dipole correction) then relaxed it for up to 12 steps, towards 0.12 eV/Å. Atoms tagged 0 stayed where the potentials put them, and those tagged 2 moved as one body. A threshold shift is the vacuum step of a blank, which is the same stack with a layer of HfO₂, less this stack's. The learned potential is poor for open 4f shells, so it melted Y in place of Eu, and only the DFT relaxation tells the two apart. There Eu is trivalent, with its 4f electrons held in the core, so their levels are left out of the gap. Our DFT code has no PAW file of Eu, Gd or Yb with 4f in the core, so VASP calculated these cells. The undoped ones are our DFT code's.", "check_against_measurements": "This method missed its check: for six elements, differences between mean shifts were 0.32 V off, where 0.25 was allowed and predicting no change gives 0.44. That supports a large change's direction, and not its size. The other quantities are unchecked. No measured shift was compared for Eu. No measured shift was compared for Rb.", "limits": "There is no silicon channel, gate metal or fixed charge, and the layer was put at the interface by hand. The potentials have no explicit long-range electrostatics. PET-MAD's energies favour large dipoles more than r²SCAN's do, so it probably exaggerates differences between layers. The slab's free faces can set its gap. The melt's height is fixed by an assumed volume for each oxide, which the added thickness mostly repeats.", "note": "This is one small glass. Its step scatters from glass to glass by 0.6 to 1.2 V, depending on the layer, so only the mean of many is a prediction. A state's shares are of its weight inside VASP's PAW spheres, and another division would give other shares.", "zero_of_the_shifts": "The blank only adds HfO₂ to HfO₂, which should shift nothing, yet its vacuum step lies 0.26 ± 0.05 V from that of the stack with no layer, for an unknown cause. So the zero of these shifts is unsure by about that much, and those from the blank were mostly more negative than the measured ones.", "threshold_shift_of_all_cells_V": {"mean": -1.35, "standard_error": 0.097, "cells": 124, "mean_from_the_stack_with_no_layer": -1.085}, "r2SCAN": {"vacuum_step_hafnia_less_silica_eV": 1.159, "slab_gap_eV": 3.098, "highest_filled_state_shares": {"O": 0.95, "Si": 0.0, "Hf": 0.05, "Rb": 0.0, "Eu": 0.0}, "lowest_empty_state_shares": {"O": 0.55, "Si": 0.4, "Hf": 0.0, "Rb": 0.01, "Eu": 0.04}, "threshold_shift_V": -2.786, "largest_force_left_eV_per_angstrom": 0.315, "dopants": {"Eu": {"effective_coordination_number": 4.88, "oxygen_bond_angstrom": 2.266, "share_of_its_oxygens_on_Si": 0.21, "share_of_its_oxygens_on_Hf": 0.74}, "Rb": {"effective_coordination_number": 5.46, "oxygen_bond_angstrom": 2.952, "share_of_its_oxygens_on_Si": 0.43, "share_of_its_oxygens_on_Hf": 0.52}}, "Si_O_Si_bridges": 46, "oxygens_on_one_Si": 4, "O_O_bonds": 0}, "structure_from_the_learned_potentials": {"cell_angstrom": [10.5, 10.5, 30.0], "elements": "O O O Si O Si Si Si O O O O O O Si O Si Si O O O O O O Si O Si O O Si Si Si O Si O O O Si Si O O O O O O O O Si O O O Si O Si O O O O O O Si O Si O Si O Si O Si O Si O O O O O O O Hf O O O O O O Hf Hf Hf O Hf O Hf O O Hf O O O O O O O O O O Hf O O Hf O O O O Hf O Hf Hf O O O O Hf O Hf O O Hf O O O Hf Hf O O Hf Hf Hf Hf O Hf Hf O O Hf Rb Rb Rb O O O O Eu Eu O O Eu O Eu O Rb", "tags": "1010001111111110011110001100010101011111001110111010111000000010011100001121121121221222111112221212112112221122111122222121122111112122222122211111111111111111", "positions_angstrom": [[5.953, 7.811, 11.792], [4.009, 0.845, 6.075], [1.149, 1.553, 12.669], [4.506, 9.771, 6.19], [3.148, 3.468, 6.543], [2.521, 4.906, 7.139], [3.096, 5.086, 10.168], [8.993, 2.992, 9.572], [5.666, 10.471, 12.68], [10.345, 5.244, 13.158], [7.958, 4.241, 12.849], [9.873, 0.617, 11.178], [1.711, 5.181, 11.04], [9.659, 2.963, 14.531], [4.978, 1.41, 12.317], [4.399, 2.02, 8.435], [7.486, 9.611, 6.382], [3.585, 2.121, 9.905], [5.388, 4.55, 17.048], [2.03, 1.634, 10.262], [7.885, 9.601, 12.259], [7.993, 0.663, 6.24], [10.472, 0.589, 6.625], [8.596, 8.468, 5.967], [6.362, 9.403, 11.683], [6.349, 5.288, 11.025], [9.773, 7.464, 6.523], [3.448, 8.718, 5.479], [9.188, 4.302, 8.653], [2.324, 0.524, 13.21], [3.411, 1.947, 7.138], [9.158, 4.396, 13.995], [0.634, 7.739, 5.634], [0.634, 1.69, 11.118], [2.069, 1.305, 7.796], [1.187, 8.145, 10.387], [1.696, 7.136, 12.798], [9.317, 9.667, 11.551], [1.444, 5.458, 12.706], [7.643, 3.076, 10.458], [2.666, 6.396, 6.431], [0.243, 10.16, 9.02], [10.431, 9.036, 12.569], [3.725, 3.623, 10.474], [2.442, 4.799, 13.706], [9.349, 5.873, 6.45], [6.094, 9.78, 10.143], [1.384, 8.468, 11.982], [9.146, 8.66, 10.301], [8.902, 1.745, 8.519], [4.491, 1.185, 10.818], [9.834, 4.478, 7.164], [4.002, 6.288, 10.783], [6.933, 3.873, 11.681], [10.302, 2.952, 10.555], [1.863, 9.152, 7.319], [10.144, 7.732, 8.1], [6.03, 9.548, 5.609], [9.42, 3.087, 6.359], [0.948, 4.583, 7.313], [9.185, 1.55, 6.918], [3.348, 5.159, 8.496], [5.559, 6.678, 10.63], [7.209, 9.273, 7.944], [2.166, 7.961, 6.205], [5.878, 2.777, 12.391], [10.48, 8.602, 9.385], [8.466, 5.237, 15.206], [1.078, 0.036, 7.681], [4.611, 9.432, 7.788], [5.838, 8.989, 8.742], [5.655, 7.423, 9.131], [8.632, 2.834, 18.697], [3.443, 2.583, 18.69], [1.71, 4.355, 24.468], [5.888, 6.423, 18.794], [5.819, 9.5, 18.886], [4.149, 0.846, 24.518], [6.882, 9.682, 17.028], [0.6, 4.406, 20.913], [1.745, 2.608, 22.512], [5.949, 2.498, 18.907], [1.709, 0.855, 24.465], [6.962, 7.85, 24.469], [0.636, 0.861, 20.761], [5.587, 4.349, 22.995], [0.339, 4.352, 22.993], [8.255, 6.098, 24.093], [0.704, 2.909, 18.875], [7.336, 2.562, 20.335], [3.052, 7.866, 20.354], [2.031, 6.05, 20.345], [3.236, 9.866, 18.782], [4.152, 4.348, 24.519], [5.586, 0.847, 22.996], [9.4, 0.851, 24.521], [8.361, 9.262, 18.474], [1.747, 9.6, 22.511], [0.748, 0.88, 16.89], [9.403, 4.35, 24.519], [0.562, 9.379, 18.866], [0.544, 6.106, 18.894], [9.718, 2.603, 22.703], [3.136, 4.329, 20.571], [8.367, 4.397, 20.721], [8.253, 9.598, 24.094], [9.723, 9.603, 22.705], [4.47, 2.598, 22.706], [7.201, 9.525, 20.4], [3.342, 5.938, 18.686], [6.997, 6.101, 22.51], [9.721, 6.1, 22.7], [0.579, 7.829, 20.887], [4.658, 4.296, 18.941], [8.417, 7.828, 20.648], [9.809, 4.385, 19.328], [8.252, 2.6, 24.096], [4.472, 9.597, 22.703], [6.998, 9.594, 22.512], [6.962, 4.352, 24.466], [1.711, 7.849, 24.462], [4.642, 0.906, 19.188], [1.748, 6.097, 22.507], [9.849, 7.803, 19.248], [3.637, 8.149, 16.884], [4.472, 6.098, 22.703], [0.336, 0.854, 22.996], [5.85, 0.779, 20.856], [3.168, 0.915, 20.653], [5.876, 7.842, 20.919], [1.924, 9.67, 20.388], [2.046, 2.631, 20.364], [9.403, 7.848, 24.515], [8.315, 0.761, 20.334], [0.339, 7.849, 22.991], [5.59, 7.847, 22.996], [3.003, 6.097, 24.091], [3.002, 2.6, 24.094], [4.152, 7.847, 24.519], [7.12, 6.165, 20.414], [3.003, 9.596, 24.093], [6.995, 2.598, 22.513], [6.959, 0.849, 24.466], [4.286, 7.804, 18.727], [1.986, 4.103, 16.434], [4.162, 6.821, 14.501], [8.738, 7.768, 14.322], [5.057, 0.362, 16.904], [8.251, 0.156, 15.918], [6.718, 7.923, 16.231], [2.437, 9.7, 12.214], [7.073, 5.874, 16.94], [2.886, 10.148, 16.674], [8.523, 6.039, 18.653], [5.841, 4.438, 20.687], [10.175, 0.967, 15.15], [3.699, 1.404, 13.321], [9.987, 0.949, 18.776], [1.833, 0.01, 14.634], [6.428, 2.484, 15.606]]}, "structure_after_r2SCAN": {"cell_angstrom": [10.5, 10.5, 30.0], "elements": "O O O Si O Si Si Si O O O O O O Si O Si Si O O O O O O Si O Si O O Si Si Si O Si O O O Si Si O O O O O O O O Si O O O Si O Si O O O O O O Si O Si O Si O Si O Si O Si O O O O O O O Hf O O O O O O Hf Hf Hf O Hf O Hf O O Hf O O O O O O O O O O Hf O O Hf O O O O Hf O Hf Hf O O O O Hf O Hf O O Hf O O O Hf Hf O O Hf Hf Hf Hf O Hf Hf O O Hf Rb Rb Rb O O O O Eu Eu O O Eu O Eu O Rb", "tags": "1010001111111110011110001100010101011111001110111010111000000010011100001121121121221222111112221212112112221122111122222121122111112122222122211111111111111111", "positions_angstrom": [[5.95, 7.831, 11.79], [4.009, 0.845, 6.075], [1.258, 1.602, 12.635], [4.506, 9.771, 6.19], [3.148, 3.468, 6.543], [2.521, 4.906, 7.139], [3.133, 5.114, 10.143], [9.021, 2.988, 9.58], [5.742, 10.504, 12.675], [10.398, 5.656, 12.796], [7.99, 4.485, 12.824], [9.966, 0.551, 11.245], [1.701, 5.286, 10.87], [9.894, 3.583, 14.4], [5.092, 1.465, 12.355], [4.399, 2.02, 8.435], [7.486, 9.611, 6.382], [3.64, 2.134, 9.93], [5.571, 5.464, 16.758], [2.102, 1.59, 10.242], [7.938, 9.572, 12.288], [7.993, 0.663, 6.24], [10.472, 0.589, 6.625], [8.596, 8.468, 5.967], [6.424, 9.402, 11.701], [6.367, 5.303, 10.963], [9.773, 7.464, 6.523], [3.448, 8.718, 5.479], [9.188, 4.302, 8.653], [2.415, 0.509, 13.135], [3.411, 1.947, 7.138], [9.288, 4.93, 13.792], [0.634, 7.739, 5.634], [0.698, 1.646, 11.088], [2.069, 1.305, 7.796], [1.257, 8.159, 10.308], [2.0, 7.22, 12.693], [9.38, 9.591, 11.629], [1.525, 5.592, 12.521], [7.717, 3.111, 10.511], [2.666, 6.396, 6.431], [0.243, 10.16, 9.02], [10.552, 8.943, 12.553], [3.715, 3.642, 10.478], [2.429, 4.782, 13.495], [9.349, 5.873, 6.45], [6.113, 9.772, 10.148], [1.51, 8.502, 11.891], [9.187, 8.636, 10.33], [8.902, 1.745, 8.519], [4.602, 1.269, 10.844], [9.834, 4.478, 7.164], [4.032, 6.299, 10.775], [6.995, 3.962, 11.699], [10.358, 2.889, 10.506], [1.863, 9.152, 7.319], [10.144, 7.732, 8.1], [6.03, 9.548, 5.609], [9.42, 3.087, 6.359], [0.948, 4.583, 7.313], [9.185, 1.55, 6.918], [3.348, 5.159, 8.496], [5.581, 6.699, 10.638], [7.209, 9.273, 7.944], [2.166, 7.961, 6.205], [5.976, 2.844, 12.427], [10.49, 8.595, 9.39], [8.726, 5.929, 14.929], [1.078, 0.036, 7.681], [4.611, 9.432, 7.788], [5.838, 8.989, 8.742], [5.655, 7.423, 9.131], [8.96, 3.792, 18.374], [3.803, 3.465, 18.434], [2.078, 5.268, 24.148], [6.268, 7.215, 18.559], [6.234, 10.424, 18.623], [4.517, 1.759, 24.198], [7.261, 10.484, 16.797], [0.958, 5.322, 20.591], [2.113, 3.521, 22.191], [6.292, 3.42, 18.619], [2.077, 1.768, 24.144], [7.33, 8.762, 24.149], [1.004, 1.752, 20.419], [5.955, 5.262, 22.675], [0.706, 5.265, 22.673], [8.623, 7.011, 23.773], [1.052, 3.816, 18.57], [7.691, 3.492, 20.03], [3.392, 8.775, 20.15], [2.383, 6.956, 20.061], [3.669, 10.705, 18.522], [4.52, 5.261, 24.199], [5.954, 1.76, 22.676], [9.767, 1.764, 24.2], [8.75, 10.084, 18.248], [2.115, 10.513, 22.19], [1.326, 1.768, 16.513], [9.77, 5.263, 24.198], [0.962, 10.216, 18.52], [0.915, 7.027, 18.58], [10.086, 3.516, 22.383], [3.479, 5.213, 20.268], [8.741, 5.314, 20.405], [8.621, 10.511, 23.774], [10.091, 10.516, 22.385], [4.838, 3.511, 22.385], [7.603, 10.446, 20.124], [3.738, 6.892, 18.504], [7.365, 7.014, 22.189], [10.089, 7.013, 22.379], [0.933, 8.744, 20.59], [4.985, 5.215, 18.705], [8.76, 8.715, 20.404], [10.179, 5.299, 19.016], [8.62, 3.513, 23.775], [4.839, 10.51, 22.382], [7.366, 10.507, 22.192], [7.329, 5.265, 24.145], [2.079, 8.762, 24.142], [5.005, 1.814, 18.93], [2.116, 7.01, 22.186], [10.2, 8.693, 19.011], [4.351, 8.934, 16.705], [4.84, 7.011, 22.382], [0.704, 1.766, 22.675], [6.218, 1.699, 20.555], [3.525, 1.803, 20.349], [6.191, 8.749, 20.555], [2.289, 10.563, 20.081], [2.39, 3.513, 20.066], [9.771, 8.761, 24.195], [8.655, 1.683, 19.982], [0.706, 8.762, 22.67], [5.958, 8.76, 22.675], [3.37, 7.01, 23.771], [3.369, 3.512, 23.774], [4.519, 8.76, 24.199], [7.528, 7.04, 20.134], [3.371, 10.509, 23.773], [7.363, 3.511, 22.192], [7.326, 1.762, 24.145], [4.767, 8.691, 18.661], [2.383, 4.346, 16.194], [4.239, 7.001, 14.657], [10.407, 8.214, 15.318], [5.518, 1.224, 16.591], [8.703, 1.086, 15.982], [7.357, 8.796, 15.877], [2.515, 9.788, 12.035], [7.376, 6.76, 16.638], [3.441, 10.862, 16.356], [8.916, 6.973, 18.353], [6.212, 5.325, 20.42], [10.518, 1.595, 14.897], [3.776, 1.407, 13.328], [10.332, 1.824, 18.394], [1.918, -0.067, 14.522], [7.04, 3.375, 15.773]]}, "run_times": ["melt and quench of 2 cells with the learned potential PET-MAD, 64 runs (160 atoms): 1,997 to 6,272 s each on 4 vCPUs (AMD EPYC, Intel Xeon).", "r²SCAN relaxation in VASP, 124 runs (160 atoms): 859 to 5,820 s each on 16 vCPUs (AMD EPYC, Intel Xeon).", "HSE06 single point in VASP, 4 runs (160 atoms): 1,174 to 1,704 s each on 16 vCPUs (AMD EPYC).", "r²SCAN relaxation in VASP, with no result as it passed its time limit: 24,004 s on 16 vCPUs (AMD EPYC)."]}